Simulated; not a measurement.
{"formula": "Ca2PtIn", "space_group": "P4/mmm", "property": "Bader charges", "method": {"name": "r²SCAN, with Bader's analysis of the density", "program": "our DFT code", "known_error": "In our tests on over 100 crystals, our DFT code's and VASP's mean charges of an element differed by 0.01 e in the median, and by about 0.3 e at most, in perchlorates, where our DFT code's match a calculation with all the electrons."}, "notes": ["A Bader charge is not an oxidation state: in a salt it's usually smaller, and in an alloy it also counts how the atoms share the space.", "Our own script averages the atoms' charges, and gives any maximum of the density on a bond between two like atoms of a non-metal or metalloid to those atoms.", "Electrons between the atoms, as in an electride, count as an atom's unless the density has a maximum there.", "The values leave out spin–orbit coupling."], "values": {"mean_charges_e": {"Ca": 1.34, "Pt": -1.69, "In": -0.99}, "mean_basin_volumes_Å3": {"Ca": 14.0, "Pt": 32.5, "In": 37.3}}, "structure": {"cell": {"a": 3.527, "c": 7.864}, "sites": [["Ca", "2g", 0, 0, 0.2133], ["Pt", "1c", 0.5, 0.5, 0], ["In", "1d", 0.5, 0.5, 0.5]], "relaxed_in": "r²SCAN", "starting_structure": "a calculated one from the Alexandria database"}, "ground_state": {"method": "r²SCAN", "program": "our DFT code", "energy_above_hull_meV_per_atom": 81, "magnetic_order": "none"}, "run_times": {"this_property": ["Our DFT code, r²SCAN single point with Bader charges (4 atoms, 2,028 k-points): 16 s on 4 vCPUs (AMD EPYC)."]}}